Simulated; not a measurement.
{"formula": "La2ScInO", "space_group": "P4/mmm", "property": "electric field gradients and quadrupole couplings", "method": {"name": "r²SCAN", "program": "dft", "known_error": "In our tests on 74 crystals, none a known magnet or with a U, 83 quadrupole couplings lay typically 10% from the measured ones, but small ones can be far off, and in four salts with nearly degenerate d orbitals Fe's Mössbauer splittings were mostly 1.6 to 3 times too large."}, "notes": ["The gradients are for atoms at rest. Vzz is the tensor's principal value of largest size. A coupling is the size of eQVzz/h, for the isotope's tabulated quadrupole moment Q (Stone, IAEA, INDC(NDS)-0833, 2021).", "Spin–orbit coupling is left out, which can move the gradients at and beside In. In our tests it moved some heavy elements' by next to nothing, and Bi's in Bi₂Se₃ by over half.", "The gradients are those of the magnetic state, whose order, uneven filling of the orbitals or slight distortion can give a site a gradient or an asymmetry that the structure's symmetry forbids. Where it makes a site's atoms differ, the largest is given. An NQR line leaves out the hyperfine field of that order, which would split it."], "caution": "Some of these results are doubtful; see the notes after them.", "structure": {"cell": {"a": 5.211, "c": 4.382}, "sites": [["La", "2e", 0, 0.5, 0.5], ["Sc", "1a", 0, 0, 0], ["In", "1c", 0.5, 0.5, 0], ["O", "1b", 0, 0, 0.5]], "relaxed_in": "r²SCAN", "starting_structure": "a calculated one from the Alexandria database"}, "values": {"sites": {"La": {"Vzz_1e21_V_per_m2": 2.16, "asymmetry": 0.15, "isotope": "139La", "quadrupole_coupling_size_MHz": 10.7, "highest_NQR_line_MHz": 2.3}, "Sc": {"Vzz_1e21_V_per_m2": -6.11, "asymmetry": 0.0, "isotope": "45Sc", "quadrupole_coupling_size_MHz": 32.5, "highest_NQR_line_MHz": 6.96}, "In": {"Vzz_1e21_V_per_m2": -6.69, "asymmetry": 0.0, "Vzz_axis": "along c", "isotope": "115In", "quadrupole_coupling_size_MHz": 125, "highest_NQR_line_MHz": 20.8}, "O": {"Vzz_1e21_V_per_m2": -0.54, "asymmetry": 0.0, "isotope": "17O", "quadrupole_coupling_size_MHz": 0.337, "highest_NQR_line_MHz": 0.101}}}, "ground_state": {"method": "r²SCAN", "program": "dft", "energy_above_hull_meV_per_atom": 63, "magnetic_order": "ferromagnetic", "kind_of_order_is_decided_in_this_method": false}, "notes_on_the_results": {"notes": ["By Löwdin's projections, In's p orbital along the axis of Vzz holds 0.81 electrons, and the two across it 0.82 each on average. These counts move charge from anions to cations, so they compare only between sites with like neighbours, and to about 0.03 electron. In our tests an imbalance of under 0.2 electron followed the gradient poorly.", "At La, Sc and O, a coarser mesh of k-points may change the gradient by up to a quarter, or by 0.04 × 10²¹ V/m² where it is small.", "The remaining notes are on the crystal's structure and ground state.", "The magnetic order is undecided, since a rougher run with opposed spins, which are slight within the atomic spheres, ended near or below parallel spins and wasn't followed up. DFT often gives a metal weak moments that the real one lacks, so this one's may not be real."]}, "run_times": {"this_property": ["r²SCAN single point with electric field gradients (5 atoms, 3,146 k-points, spin-polarised): 42 s on 16 vCPUs (AMD EPYC).", "r²SCAN single point with electric field gradients (5 atoms, 1,440 k-points, spin-polarised): 56 s on 4 vCPUs (AMD EPYC).", "r²SCAN single point (5 atoms, 768 k-points, spin-polarised): 40 s on 4 vCPUs (AMD EPYC).", "Together these used 18 vCPU-minutes."]}}